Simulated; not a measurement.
{"material": "amorphous La₀.₆Ta₀.₄O₁.₁₆N₀.₅ on 4H-SiC", "family": "amorphous insulators on GaN and silicon carbide", "design": {"channel": "4H-SiC", "host": "La", "guest": "Ta", "share": 0.4, "nitrogen": 0.3}, "what": "one periodic stack of amorphous La₀.₆Ta₀.₄O₁.₁₆N₀.₅ and 4H-SiC(0001), with two interfaces", "formula": "La21Ta14C120H24N21O47Si120", "method": "Quenched from the melt with the learned potential PET-MAD, and partly relaxed in r²SCAN with the channel's inner planes held. The barriers use this stack's line-up, HSE06 edges for the channel, and dielectric-dependent PBE0 edges for the vibrating glass. The channel is two mirrored halves, whose backs are capped with hydrogen and face each other across a gap.", "check_against_measurements": {"summary": "Barriers for holes were compared with 18 photoemission values from three groups, mostly of simple oxides on GaN. A change of insulator within one group's values was 0.63 eV off, against 1.03 eV for predicting no change, but among the metal oxides alone it was hardly better than predicting no change. Barriers for electrons failed the same check (1.6 eV off, no better than no change), and oxynitrides, the interface's own dipole and the other properties are unchecked.", "properties": {"barrier for holes": {"bar": "missed, with an error in a change of 0.63 eV, where 0.5 was allowed and predicting no change gives 1.03", "least_change_taken_as_resolved": "0.65 eV"}}, "failed": {"barrier for electrons": "an error in a change of 1.63 eV, against a bar of 0.50 and 1.60 for predicting no change"}}, "known_limit": "Against 12 measured cases on GaN and SiC, ten of this method's conduction edges were within about 0.8 eV, as often high as low. MgO's was about 3 eV too low, and that of an oxide of Al and Ti 1.5 eV too high. So a change in the barrier for electrons between insulators was no better than predicting none.", "caveats": ["By our own rule, a cell is partly crystallised if its cations' strongest Bragg peak is over half a perfect crystal's. Glassy ones have 0.15 to 0.4 of it, and some lie between.", "The hybrid's gaps of these glasses can miss those of real films by about 2 eV either way. Silica's is 9.9 eV against a measured 8.9 (Afanas'ev and Stesmans, 2000), and MgO's barriers on GaN are 2.3 eV for holes and 0.1 for electrons, against a measured 1.2 and 2.8 (Supardan and colleagues, 2019)."], "quench_ps": 14.1, "partly_crystallised": false, "strongest_bragg_peak_of_the_cations": 0.267, "barriers_ev": {"electrons": -0.2, "holes": 1.196}, "r2scan_gap_at_one_k_point_ev": 1.467, "largest_force_left_ev_angstrom": 0.054, "structure_from_learned_potential": {"lattice_angstrom": [[9.228, 5.328, 0.0], [-9.228, 5.328, 0.0], [0.0, 0.0, 45.439]], "sites_fractional": [["Si", 0.9964, 0.5032, 0.6035], ["Si", 0.1641, 0.8324, 0.6062], ["Si", 0.0007, 0.9978, 0.6043], ["Si", 0.1633, 0.3319, 0.6037], ["Si", 0.3268, 0.6639, 0.6039], ["Si", 0.3359, 0.1699, 0.6053], ["Si", 0.4956, 0.5044, 0.6021], ["Si", 0.6677, 0.836, 0.6016], ["Si", 0.4959, 0.9981, 0.6037], ["Si", 0.6698, 0.3304, 0.6016], ["Si", 0.8238, 0.66, 0.6032], ["Si", 0.8324, 0.1649, 0.6012], ["C", 0.1643, 0.6688, 0.5899], ["C", 0.33, 0.0, 0.5909], ["C", 0.1672, 0.166, 0.5904], ["C", 0.3277, 0.4988, 0.589], ["C", 0.4968, 0.8315, 0.59], ["C", 0.5011, 0.3358, 0.5903], ["C", 0.6638, 0.6677, 0.5885], ["C", 0.8361, 0.0006, 0.5887], ["C", 0.6641, 0.1616, 0.5882], ["C", 0.8311, 0.4996, 0.5884], ["C", 0.9964, 0.829, 0.591], ["C", 0.9978, 0.3347, 0.5897], ["Si", 0.1663, 0.6675, 0.5482], ["Si", 0.3322, 0.9997, 0.5486], ["Si", 0.1669, 0.1664, 0.5484], ["Si", 0.332, 0.4997, 0.5477], ["Si", 0.499, 0.8329, 0.548], ["Si", 0.4998, 0.3335, 0.5481], ["Si", 0.6663, 0.6668, 0.5473], ["Si", 0.8342, 0.0002, 0.5473], ["Si", 0.666, 0.1654, 0.5472], ["Si", 0.8333, 0.5002, 0.5474], ["Si", 0.9997, 0.8324, 0.5485], ["Si", 0.9998, 0.3339, 0.5479], ["C", 0.1667, 0.5, 0.534], ["C", 0.3333, 0.8333, 0.534], ["C", 0.1667, 1.0, 0.534], ["C", 0.3333, 0.3333, 0.534], ["C", 0.5, 0.6667, 0.534], ["C", 0.5, 0.1667, 0.534], ["C", 0.6667, 0.5, 0.534], ["C", 0.8333, 0.8333, 0.534], ["C", 0.6667, 1.0, 0.534], ["C", 0.8333, 0.3333, 0.534], ["C", 0.0, 0.6667, 0.534], ["C", 0.0, 0.1667, 0.534], ["Si", 0.1667, 0.5, 0.4923], ["Si", 0.3333, 0.8333, 0.4923], ["Si", 0.1667, 1.0, 0.4923], ["Si", 0.3333, 0.3333, 0.4923], ["Si", 0.5, 0.6667, 0.4923], ["Si", 0.5, 0.1667, 0.4923], ["Si", 0.6667, 0.5, 0.4923], ["Si", 0.8333, 0.8333, 0.4923], ["Si", 0.6667, 1.0, 0.4923], ["Si", 0.8333, 0.3333, 0.4923], ["Si", 0.0, 0.6667, 0.4923], ["Si", 0.0, 0.1667, 0.4923], ["C", 0.1667, 0.6667, 0.4784], ["C", 0.3333, 0.0, 0.4784], ["C", 0.1667, 0.1667, 0.4784], ["C", 0.3333, 0.5, 0.4784], ["C", 0.5, 0.8333, 0.4784], ["C", 0.5, 0.3333, 0.4784], ["C", 0.6667, 0.6667, 0.4784], ["C", 0.8333, 0.0, 0.4784], ["C", 0.6667, 0.1667, 0.4784], ["C", 0.8333, 0.5, 0.4784], ["C", 0.0, 0.8333, 0.4784], ["C", 0.0, 0.3333, 0.4784], ["Si", 0.1667, 0.6667, 0.4369], ["Si", 0.3333, 0.0, 0.4369], ["Si", 0.1667, 0.1667, 0.4369], ["Si", 0.3333, 0.5, 0.4369], ["Si", 0.5, 0.8333, 0.4369], ["Si", 0.5, 0.3333, 0.4369], ["Si", 0.6667, 0.6667, 0.4369], ["Si", 0.8333, 0.0, 0.4369], ["Si", 0.6667, 0.1667, 0.4369], ["Si", 0.8333, 0.5, 0.4369], ["Si", 0.0, 0.8333, 0.4369], ["Si", 0.0, 0.3333, 0.4369], ["C", 1.0, 0.5, 0.4231], ["C", 0.1667, 0.8333, 0.4231], ["C", 0.0, 0.0, 0.4231], ["C", 0.1667, 0.3333, 0.4231], ["C", 0.3333, 0.6667, 0.4231], ["C", 0.3333, 0.1667, 0.4231], ["C", 0.5, 0.5, 0.4231], ["C", 0.6667, 0.8333, 0.4231], ["C", 0.5, 1.0, 0.4231], ["C", 0.6667, 0.3333, 0.4231], ["C", 0.8333, 0.6667, 0.4231], ["C", 0.8333, 0.1667, 0.4231], ["Si", 1.0, 0.5, 0.3815], ["Si", 0.1667, 0.8333, 0.3815], ["Si", 0.0, 0.0, 0.3815], ["Si", 0.1667, 0.3333, 0.3815], ["Si", 0.3333, 0.6667, 0.3815], ["Si", 0.3333, 0.1667, 0.3815], ["Si", 0.5, 0.5, 0.3815], ["Si", 0.6667, 0.8333, 0.3815], ["Si", 0.5, 1.0, 0.3815], ["Si", 0.6667, 0.3333, 0.3815], ["Si", 0.8333, 0.6667, 0.3815], ["Si", 0.8333, 0.1667, 0.3815], ["C", 0.1667, 0.6667, 0.3676], ["C", 0.3333, 0.0, 0.3676], ["C", 0.1667, 0.1667, 0.3676], ["C", 0.3333, 0.5, 0.3676], ["C", 0.5, 0.8333, 0.3676], ["C", 0.5, 0.3333, 0.3676], ["C", 0.6667, 0.6667, 0.3676], ["C", 0.8333, 0.0, 0.3676], ["C", 0.6667, 0.1667, 0.3676], ["C", 0.8333, 0.5, 0.3676], ["C", 0.0, 0.8333, 0.3676], ["C", 0.0, 0.3333, 0.3676], ["H", 0.1667, 0.6667, 0.344], ["H", 0.3333, 0.0, 0.344], ["H", 0.1667, 0.1667, 0.344], ["H", 0.3333, 0.5, 0.344], ["H", 0.5, 0.8333, 0.344], ["H", 0.5, 0.3333, 0.344], ["H", 0.6667, 0.6667, 0.344], ["H", 0.8333, 0.0, 0.344], ["H", 0.6667, 0.1667, 0.344], ["H", 0.8333, 0.5, 0.344], ["H", 0.0, 0.8333, 0.344], ["H", 0.0, 0.3333, 0.344], ["Si", 0.0028, 0.5018, 0.0013], ["Si", 0.1698, 0.8376, 0.0009], ["Si", 0.0011, 0.0058, 0.9998], ["Si", 0.1712, 0.3355, 0.0046], ["Si", 0.3339, 0.6714, 0.9984], ["Si", 0.3329, 0.1668, 0.9985], ["Si", 0.5066, 0.4992, 0.9973], ["Si", 0.6715, 0.8299, 0.0002], ["Si", 0.4989, 0.9985, 0.9983], ["Si", 0.6741, 0.3359, 0.9982], ["Si", 0.8413, 0.6697, 0.9988], ["Si", 0.8337, 0.1652, 0.9985], ["C", 0.1688, 0.6689, 0.0141], ["C", 0.3364, 0.0028, 0.0138], ["C", 0.1696, 0.1676, 0.0147], ["C", 0.3405, 0.506, 0.0124], ["C", 0.5024, 0.8338, 0.0128], ["C", 0.5024, 0.3324, 0.0123], ["C", 0.6708, 0.6636, 0.0139], ["C", 0.8341, 0.0005, 0.0142], ["C", 0.6665, 0.166, 0.0126], ["C", 0.8371, 0.502, 0.0139], ["C", 0.003, 0.838, 0.0135], ["C", 0.0017, 0.3345, 0.0143], ["Si", 0.1672, 0.6672, 0.0555], ["Si", 0.3345, 0.0011, 0.0552], ["Si", 0.1672, 0.1666, 0.0559], ["Si", 0.3352, 0.5015, 0.055], ["Si", 0.5004, 0.8336, 0.0548], ["Si", 0.5008, 0.3332, 0.0544], ["Si", 0.6674, 0.6656, 0.055], ["Si", 0.8332, 0.9999, 0.0553], ["Si", 0.666, 0.1661, 0.0545], ["Si", 0.8334, 0.5003, 0.0553], ["Si", 0.9998, 0.834, 0.0552], ["Si", 0.9999, 0.3331, 0.0558], ["C", 0.1667, 0.5, 0.0691], ["C", 0.3333, 0.8333, 0.0691], ["C", 0.1667, 1.0, 0.0691], ["C", 0.3333, 0.3333, 0.0691], ["C", 0.5, 0.6667, 0.0691], ["C", 0.5, 0.1667, 0.0691], ["C", 0.6667, 0.5, 0.0691], ["C", 0.8333, 0.8333, 0.0691], ["C", 0.6667, 1.0, 0.0691], ["C", 0.8333, 0.3333, 0.0691], ["C", 0.0, 0.6667, 0.0691], ["C", 0.0, 0.1667, 0.0691], ["Si", 0.1667, 0.5, 0.1108], ["Si", 0.3333, 0.8333, 0.1108], ["Si", 0.1667, 1.0, 0.1108], ["Si", 0.3333, 0.3333, 0.1108], ["Si", 0.5, 0.6667, 0.1108], ["Si", 0.5, 0.1667, 0.1108], ["Si", 0.6667, 0.5, 0.1108], ["Si", 0.8333, 0.8333, 0.1108], ["Si", 0.6667, 1.0, 0.1108], ["Si", 0.8333, 0.3333, 0.1108], ["Si", 0.0, 0.6667, 0.1108], ["Si", 0.0, 0.1667, 0.1108], ["C", 0.1667, 0.6667, 0.1247], ["C", 0.3333, 0.0, 0.1247], ["C", 0.1667, 0.1667, 0.1247], ["C", 0.3333, 0.5, 0.1247], ["C", 0.5, 0.8333, 0.1247], ["C", 0.5, 0.3333, 0.1247], ["C", 0.6667, 0.6667, 0.1247], ["C", 0.8333, 0.0, 0.1247], ["C", 0.6667, 0.1667, 0.1247], ["C", 0.8333, 0.5, 0.1247], ["C", 0.0, 0.8333, 0.1247], ["C", 0.0, 0.3333, 0.1247], ["Si", 0.1667, 0.6667, 0.1662], ["Si", 0.3333, 0.0, 0.1662], ["Si", 0.1667, 0.1667, 0.1662], ["Si", 0.3333, 0.5, 0.1662], ["Si", 0.5, 0.8333, 0.1662], ["Si", 0.5, 0.3333, 0.1662], ["Si", 0.6667, 0.6667, 0.1662], ["Si", 0.8333, 0.0, 0.1662], ["Si", 0.6667, 0.1667, 0.1662], ["Si", 0.8333, 0.5, 0.1662], ["Si", 0.0, 0.8333, 0.1662], ["Si", 0.0, 0.3333, 0.1662], ["C", 1.0, 0.5, 0.18], ["C", 0.1667, 0.8333, 0.18], ["C", 0.0, 0.0, 0.18], ["C", 0.1667, 0.3333, 0.18], ["C", 0.3333, 0.6667, 0.18], ["C", 0.3333, 0.1667, 0.18], ["C", 0.5, 0.5, 0.18], ["C", 0.6667, 0.8333, 0.18], ["C", 0.5, 1.0, 0.18], ["C", 0.6667, 0.3333, 0.18], ["C", 0.8333, 0.6667, 0.18], ["C", 0.8333, 0.1667, 0.18], ["Si", 1.0, 0.5, 0.2216], ["Si", 0.1667, 0.8333, 0.2216], ["Si", 0.0, 0.0, 0.2216], ["Si", 0.1667, 0.3333, 0.2216], ["Si", 0.3333, 0.6667, 0.2216], ["Si", 0.3333, 0.1667, 0.2216], ["Si", 0.5, 0.5, 0.2216], ["Si", 0.6667, 0.8333, 0.2216], ["Si", 0.5, 1.0, 0.2216], ["Si", 0.6667, 0.3333, 0.2216], ["Si", 0.8333, 0.6667, 0.2216], ["Si", 0.8333, 0.1667, 0.2216], ["C", 0.1667, 0.6667, 0.2355], ["C", 0.3333, 0.0, 0.2355], ["C", 0.1667, 0.1667, 0.2355], ["C", 0.3333, 0.5, 0.2355], ["C", 0.5, 0.8333, 0.2355], ["C", 0.5, 0.3333, 0.2355], ["C", 0.6667, 0.6667, 0.2355], ["C", 0.8333, 0.0, 0.2355], ["C", 0.6667, 0.1667, 0.2355], ["C", 0.8333, 0.5, 0.2355], ["C", 0.0, 0.8333, 0.2355], ["C", 0.0, 0.3333, 0.2355], ["H", 0.1667, 0.6667, 0.2591], ["H", 0.3333, 0.0, 0.2591], ["H", 0.1667, 0.1667, 0.2591], ["H", 0.3333, 0.5, 0.2591], ["H", 0.5, 0.8333, 0.2591], ["H", 0.5, 0.3333, 0.2591], ["H", 0.6667, 0.6667, 0.2591], ["H", 0.8333, 0.0, 0.2591], ["H", 0.6667, 0.1667, 0.2591], ["H", 0.8333, 0.5, 0.2591], ["H", 0.0, 0.8333, 0.2591], ["H", 0.0, 0.3333, 0.2591], ["O", 0.9381, 0.4355, 0.7164], ["N", 0.6802, 0.8111, 0.9632], ["La", 0.6801, 0.9866, 0.932], ["O", 0.5932, 0.6408, 0.8505], ["La", 0.8211, 0.9052, 0.8605], ["O", 0.2078, 0.8268, 0.848], ["N", 0.8521, 0.7408, 0.7575], ["O", 0.4865, 0.824, 0.7548], ["O", 0.681, 0.8489, 0.6377], ["O", 0.6927, 0.3462, 0.9627], ["O", 0.3488, 0.9787, 0.7389], ["N", 0.2278, 0.6641, 0.7795], ["O", 0.5719, 0.6641, 0.7225], ["O", 0.8142, 0.8485, 0.6922], ["O", 0.7426, 0.1699, 0.7515], ["Ta", 0.6612, 0.1508, 0.661], ["La", 0.1039, 0.4653, 0.6746], ["O", 0.3177, 0.6816, 0.9625], ["N", 0.3087, 0.4649, 0.8958], ["Ta", 0.8991, 0.8885, 0.7899], ["N", 0.0221, 0.0786, 0.8137], ["Ta", 0.4532, 0.6446, 0.8834], ["La", 0.4826, 0.2994, 0.7927], ["O", 0.7478, 0.5341, 0.9105], ["N", 0.9356, 0.4077, 0.9054], ["Ta", 0.9211, 0.5492, 0.9318], ["O", 0.4582, 0.9293, 0.8092], ["O", 0.3178, 0.6589, 0.6399], ["O", 0.1417, 0.9633, 0.7047], ["La", 0.2142, 0.2691, 0.8599], ["Ta", 0.134, 0.2222, 0.7846], ["Ta", 0.3473, 0.8636, 0.7752], ["La", 0.9503, 0.7456, 0.6759], ["La", 0.981, 0.6178, 0.7847], ["La", 0.0594, 0.3098, 0.9411], ["N", 0.92, 0.7867, 0.8228], ["N", 0.7038, 0.4188, 0.7601], ["O", 0.915, 0.5023, 0.8277], ["O", 0.1793, 0.8466, 0.9652], ["O", 0.6589, 0.7446, 0.904], ["O", 0.0023, 0.0323, 0.7554], ["O", 0.9936, 0.5139, 0.6391], ["Ta", 0.1344, 0.9342, 0.8327], ["O", 0.2915, 0.6928, 0.7004], ["N", 0.9249, 0.1128, 0.9011], ["La", 0.8317, 0.2424, 0.8103], ["O", 0.7236, 0.8805, 0.7956], ["N", 0.9943, 0.9937, 0.6425], ["O", 0.3476, 0.1858, 0.6416], ["La", 0.6919, 0.4711, 0.86], ["O", 0.9623, 0.1568, 0.6898], ["La", 0.1948, 0.1962, 0.6769], ["Ta", 0.1847, 0.0094, 0.7468], ["O", 0.7394, 0.5386, 0.7053], ["N", 0.0971, 0.7047, 0.9156], ["O", 0.0056, 0.4977, 0.965], ["Ta", 0.7473, 0.3199, 0.7288], ["N", 0.8449, 0.1698, 0.9619], ["O", 0.1626, 0.8339, 0.643], ["O", 0.4767, 0.2989, 0.8766], ["O", 0.0136, 0.0282, 0.9644], ["O", 0.6547, 0.9773, 0.6873], ["Ta", 0.6811, 0.5845, 0.743], ["O", 0.2921, 0.357, 0.8092], ["N", 0.8564, 0.6705, 0.9603], ["N", 0.2819, 0.208, 0.7569], ["N", 0.497, 0.0026, 0.6421], ["O", 0.0463, 0.3262, 0.7745], ["O", 0.5279, 0.5333, 0.7736], ["La", 0.094, 0.9461, 0.9288], ["O", 0.8266, 0.1516, 0.6386], ["O", 0.1572, 0.3298, 0.6395], ["N", 0.1584, 0.8982, 0.7835], ["La", 0.479, 0.0518, 0.8595], ["N", 0.5171, 0.4963, 0.9593], ["Ta", 0.3053, 0.8155, 0.9328], ["La", 0.1099, 0.5748, 0.8658], ["O", 0.0751, 0.9876, 0.869], ["O", 0.3096, 0.1152, 0.8296], ["La", 0.4994, 0.6949, 0.672], ["La", 0.335, 0.9148, 0.6843], ["Ta", 0.678, 0.6553, 0.9417], ["O", 0.3054, 0.4356, 0.6959], ["O", 0.6294, 0.2644, 0.8275], ["La", 0.5086, 0.2609, 0.9288], ["O", 0.6555, 0.1683, 0.8961], ["N", 0.6068, 0.2181, 0.6966], ["O", 0.7319, 0.0637, 0.85], ["O", 0.7968, 0.6371, 0.6391], ["La", 0.5811, 0.4091, 0.667], ["Ta", 0.8456, 0.9956, 0.6651], ["La", 0.3258, 0.5635, 0.7402], ["O", 0.3291, 0.9945, 0.9144], ["La", 0.7234, 0.9482, 0.7347], ["O", 0.3175, 0.1616, 0.9628], ["La", 0.4818, 0.6828, 0.8083], ["Ta", 0.8597, 0.2241, 0.8808], ["N", 0.4201, 0.7932, 0.903], ["O", 0.4822, 0.9811, 0.9617], ["N", 0.6843, 0.3137, 0.6387], ["O", 0.4925, 0.5215, 0.6379], ["O", 0.3494, 0.65, 0.8487], ["N", 0.008, 0.3187, 0.851]]}, "structure_after_r2scan": {"lattice_angstrom": [[9.228, 5.328, 0.0], [-9.228, 5.328, 0.0], [0.0, 0.0, 45.439]], "sites_fractional": [["Si", 0.9964, 0.5034, 0.6034], ["Si", 0.164, 0.8323, 0.606], ["Si", 0.0002, 0.9975, 0.6042], ["Si", 0.1632, 0.332, 0.6035], ["Si", 0.3268, 0.6636, 0.6036], ["Si", 0.3354, 0.1698, 0.6051], ["Si", 0.4955, 0.5042, 0.602], ["Si", 0.6673, 0.8355, 0.6015], ["Si", 0.4948, 0.9976, 0.6037], ["Si", 0.6695, 0.3306, 0.6017], ["Si", 0.8235, 0.6598, 0.6029], ["Si", 0.832, 0.165, 0.6013], ["C", 0.1645, 0.6685, 0.5898], ["C", 0.3295, 0.0, 0.5908], ["C", 0.1666, 0.1659, 0.5904], ["C", 0.3277, 0.4984, 0.5889], ["C", 0.4966, 0.8315, 0.59], ["C", 0.5009, 0.3359, 0.5903], ["C", 0.6636, 0.6678, 0.5884], ["C", 0.8355, 0.0007, 0.5887], ["C", 0.6637, 0.1616, 0.5883], ["C", 0.8311, 0.4994, 0.5884], ["C", 0.9962, 0.829, 0.5909], ["C", 0.9974, 0.3345, 0.5898], ["Si", 0.1663, 0.6674, 0.5482], ["Si", 0.3321, 0.9997, 0.5485], ["Si", 0.1668, 0.1662, 0.5484], ["Si", 0.332, 0.4997, 0.5477], ["Si", 0.499, 0.8329, 0.548], ["Si", 0.5, 0.3337, 0.5481], ["Si", 0.6662, 0.6668, 0.5473], ["Si", 0.8341, 0.0002, 0.5474], ["Si", 0.6659, 0.1653, 0.5473], ["Si", 0.8332, 0.5001, 0.5474], ["Si", 0.9996, 0.8323, 0.5485], ["Si", 0.9997, 0.3338, 0.5479], ["C", 0.1667, 0.5, 0.534], ["C", 0.3333, 0.8333, 0.534], ["C", 0.1667, 1.0, 0.534], ["C", 0.3333, 0.3333, 0.534], ["C", 0.5, 0.6667, 0.534], ["C", 0.5, 0.1667, 0.534], ["C", 0.6667, 0.5, 0.534], ["C", 0.8333, 0.8333, 0.534], ["C", 0.6667, 1.0, 0.534], ["C", 0.8333, 0.3333, 0.534], ["C", 0.0, 0.6667, 0.534], ["C", 0.0, 0.1667, 0.534], ["Si", 0.1667, 0.5, 0.4923], ["Si", 0.3333, 0.8333, 0.4923], ["Si", 0.1667, 1.0, 0.4923], ["Si", 0.3333, 0.3333, 0.4923], ["Si", 0.5, 0.6667, 0.4923], ["Si", 0.5, 0.1667, 0.4923], ["Si", 0.6667, 0.5, 0.4923], ["Si", 0.8333, 0.8333, 0.4923], ["Si", 0.6667, 1.0, 0.4923], ["Si", 0.8333, 0.3333, 0.4923], ["Si", 0.0, 0.6667, 0.4923], ["Si", 0.0, 0.1667, 0.4923], ["C", 0.1667, 0.6667, 0.4784], ["C", 0.3333, 0.0, 0.4784], ["C", 0.1667, 0.1667, 0.4784], ["C", 0.3333, 0.5, 0.4784], ["C", 0.5, 0.8333, 0.4784], ["C", 0.5, 0.3333, 0.4784], ["C", 0.6667, 0.6667, 0.4784], ["C", 0.8333, 0.0, 0.4784], ["C", 0.6667, 0.1667, 0.4784], ["C", 0.8333, 0.5, 0.4784], ["C", 0.0, 0.8333, 0.4784], ["C", 0.0, 0.3333, 0.4784], ["Si", 0.1667, 0.6667, 0.4369], ["Si", 0.3333, 0.0, 0.4369], ["Si", 0.1667, 0.1667, 0.4369], ["Si", 0.3333, 0.5, 0.4369], ["Si", 0.5, 0.8333, 0.4369], ["Si", 0.5, 0.3333, 0.4369], ["Si", 0.6667, 0.6667, 0.4369], ["Si", 0.8333, 0.0, 0.4369], ["Si", 0.6667, 0.1667, 0.4369], ["Si", 0.8333, 0.5, 0.4369], ["Si", 0.0, 0.8333, 0.4369], ["Si", 0.0, 0.3333, 0.4369], ["C", 1.0, 0.5, 0.4231], ["C", 0.1667, 0.8333, 0.4231], ["C", 0.0, 0.0, 0.4231], ["C", 0.1667, 0.3333, 0.4231], ["C", 0.3333, 0.6667, 0.4231], ["C", 0.3333, 0.1667, 0.4231], ["C", 0.5, 0.5, 0.4231], ["C", 0.6667, 0.8333, 0.4231], ["C", 0.5, 1.0, 0.4231], ["C", 0.6667, 0.3333, 0.4231], ["C", 0.8333, 0.6667, 0.4231], ["C", 0.8333, 0.1667, 0.4231], ["Si", 1.0, 0.5, 0.3815], ["Si", 0.1667, 0.8333, 0.3815], ["Si", 0.0, 0.0, 0.3815], ["Si", 0.1667, 0.3333, 0.3815], ["Si", 0.3333, 0.6667, 0.3815], ["Si", 0.3333, 0.1667, 0.3815], ["Si", 0.5, 0.5, 0.3815], ["Si", 0.6667, 0.8333, 0.3815], ["Si", 0.5, 1.0, 0.3815], ["Si", 0.6667, 0.3333, 0.3815], ["Si", 0.8333, 0.6667, 0.3815], ["Si", 0.8333, 0.1667, 0.3815], ["C", 0.1667, 0.6667, 0.3676], ["C", 0.3333, 0.0, 0.3676], ["C", 0.1667, 0.1667, 0.3676], ["C", 0.3333, 0.5, 0.3676], ["C", 0.5, 0.8333, 0.3676], ["C", 0.5, 0.3333, 0.3676], ["C", 0.6667, 0.6667, 0.3676], ["C", 0.8333, 0.0, 0.3676], ["C", 0.6667, 0.1667, 0.3676], ["C", 0.8333, 0.5, 0.3676], ["C", 0.0, 0.8333, 0.3676], ["C", 0.0, 0.3333, 0.3676], ["H", 0.1667, 0.6667, 0.344], ["H", 0.3333, 0.0, 0.344], ["H", 0.1667, 0.1667, 0.344], ["H", 0.3333, 0.5, 0.344], ["H", 0.5, 0.8333, 0.344], ["H", 0.5, 0.3333, 0.344], ["H", 0.6667, 0.6667, 0.344], ["H", 0.8333, 0.0, 0.344], ["H", 0.6667, 0.1667, 0.344], ["H", 0.8333, 0.5, 0.344], ["H", 0.0, 0.8333, 0.344], ["H", 0.0, 0.3333, 0.344], ["Si", 0.0028, 0.5025, 0.0013], ["Si", 0.1691, 0.8376, 0.0008], ["Si", 0.9992, 0.0041, 0.9999], ["Si", 0.1708, 0.3347, 0.0095], ["Si", 0.3328, 0.6725, 0.9982], ["Si", 0.3339, 0.1668, 0.9986], ["Si", 0.5066, 0.4973, 0.9973], ["Si", 0.6704, 0.8281, 0.9999], ["Si", 0.4983, 0.9984, 0.9983], ["Si", 0.6742, 0.3352, 0.9983], ["Si", 0.8408, 0.6686, 0.9988], ["Si", 0.8288, 0.1603, 0.9987], ["C", 0.168, 0.6687, 0.0141], ["C", 0.3357, 0.0024, 0.0137], ["C", 0.1691, 0.1671, 0.0147], ["C", 0.3385, 0.5046, 0.0115], ["C", 0.502, 0.8332, 0.0126], ["C", 0.5026, 0.3317, 0.0125], ["C", 0.6697, 0.6624, 0.0139], ["C", 0.8328, 0.9985, 0.0143], ["C", 0.6657, 0.1655, 0.0129], ["C", 0.837, 0.5011, 0.0139], ["C", 0.0023, 0.8376, 0.0135], ["C", 0.001, 0.3326, 0.0137], ["Si", 0.167, 0.6678, 0.0554], ["Si", 0.3347, 0.0011, 0.055], ["Si", 0.167, 0.1655, 0.0565], ["Si", 0.3356, 0.5021, 0.0557], ["Si", 0.5003, 0.8339, 0.0546], ["Si", 0.5013, 0.3329, 0.0544], ["Si", 0.6677, 0.6653, 0.055], ["Si", 0.8323, 0.9989, 0.0552], ["Si", 0.6654, 0.1655, 0.0546], ["Si", 0.8335, 0.5007, 0.0552], ["Si", 0.9993, 0.8336, 0.055], ["Si", 0.9988, 0.3324, 0.0562], ["C", 0.1667, 0.5, 0.0691], ["C", 0.3333, 0.8333, 0.0691], ["C", 0.1667, 1.0, 0.0691], ["C", 0.3333, 0.3333, 0.0691], ["C", 0.5, 0.6667, 0.0691], ["C", 0.5, 0.1667, 0.0691], ["C", 0.6667, 0.5, 0.0691], ["C", 0.8333, 0.8333, 0.0691], ["C", 0.6667, 1.0, 0.0691], ["C", 0.8333, 0.3333, 0.0691], ["C", 0.0, 0.6667, 0.0691], ["C", 0.0, 0.1667, 0.0691], ["Si", 0.1667, 0.5, 0.1108], ["Si", 0.3333, 0.8333, 0.1108], ["Si", 0.1667, 1.0, 0.1108], ["Si", 0.3333, 0.3333, 0.1108], ["Si", 0.5, 0.6667, 0.1108], ["Si", 0.5, 0.1667, 0.1108], ["Si", 0.6667, 0.5, 0.1108], ["Si", 0.8333, 0.8333, 0.1108], ["Si", 0.6667, 1.0, 0.1108], ["Si", 0.8333, 0.3333, 0.1108], ["Si", 0.0, 0.6667, 0.1108], ["Si", 0.0, 0.1667, 0.1108], ["C", 0.1667, 0.6667, 0.1247], ["C", 0.3333, 0.0, 0.1247], ["C", 0.1667, 0.1667, 0.1247], ["C", 0.3333, 0.5, 0.1247], ["C", 0.5, 0.8333, 0.1247], ["C", 0.5, 0.3333, 0.1247], ["C", 0.6667, 0.6667, 0.1247], ["C", 0.8333, 0.0, 0.1247], ["C", 0.6667, 0.1667, 0.1247], ["C", 0.8333, 0.5, 0.1247], ["C", 0.0, 0.8333, 0.1247], ["C", 0.0, 0.3333, 0.1247], ["Si", 0.1667, 0.6667, 0.1662], ["Si", 0.3333, 0.0, 0.1662], ["Si", 0.1667, 0.1667, 0.1662], ["Si", 0.3333, 0.5, 0.1662], ["Si", 0.5, 0.8333, 0.1662], ["Si", 0.5, 0.3333, 0.1662], ["Si", 0.6667, 0.6667, 0.1662], ["Si", 0.8333, 0.0, 0.1662], ["Si", 0.6667, 0.1667, 0.1662], ["Si", 0.8333, 0.5, 0.1662], ["Si", 0.0, 0.8333, 0.1662], ["Si", 0.0, 0.3333, 0.1662], ["C", 1.0, 0.5, 0.18], ["C", 0.1667, 0.8333, 0.18], ["C", 0.0, 0.0, 0.18], ["C", 0.1667, 0.3333, 0.18], ["C", 0.3333, 0.6667, 0.18], ["C", 0.3333, 0.1667, 0.18], ["C", 0.5, 0.5, 0.18], ["C", 0.6667, 0.8333, 0.18], ["C", 0.5, 1.0, 0.18], ["C", 0.6667, 0.3333, 0.18], ["C", 0.8333, 0.6667, 0.18], ["C", 0.8333, 0.1667, 0.18], ["Si", 1.0, 0.5, 0.2216], ["Si", 0.1667, 0.8333, 0.2216], ["Si", 0.0, 0.0, 0.2216], ["Si", 0.1667, 0.3333, 0.2216], ["Si", 0.3333, 0.6667, 0.2216], ["Si", 0.3333, 0.1667, 0.2216], ["Si", 0.5, 0.5, 0.2216], ["Si", 0.6667, 0.8333, 0.2216], ["Si", 0.5, 1.0, 0.2216], ["Si", 0.6667, 0.3333, 0.2216], ["Si", 0.8333, 0.6667, 0.2216], ["Si", 0.8333, 0.1667, 0.2216], ["C", 0.1667, 0.6667, 0.2355], ["C", 0.3333, 0.0, 0.2355], ["C", 0.1667, 0.1667, 0.2355], ["C", 0.3333, 0.5, 0.2355], ["C", 0.5, 0.8333, 0.2355], ["C", 0.5, 0.3333, 0.2355], ["C", 0.6667, 0.6667, 0.2355], ["C", 0.8333, 0.0, 0.2355], ["C", 0.6667, 0.1667, 0.2355], ["C", 0.8333, 0.5, 0.2355], ["C", 0.0, 0.8333, 0.2355], ["C", 0.0, 0.3333, 0.2355], ["H", 0.1667, 0.6667, 0.2591], ["H", 0.3333, 0.0, 0.2591], ["H", 0.1667, 0.1667, 0.2591], ["H", 0.3333, 0.5, 0.2591], ["H", 0.5, 0.8333, 0.2591], ["H", 0.5, 0.3333, 0.2591], ["H", 0.6667, 0.6667, 0.2591], ["H", 0.8333, 0.0, 0.2591], ["H", 0.6667, 0.1667, 0.2591], ["H", 0.8333, 0.5, 0.2591], ["H", 0.0, 0.8333, 0.2591], ["H", 0.0, 0.3333, 0.2591], ["O", 0.931, 0.426, 0.7152], ["N", 0.6808, 0.8086, 0.963], ["La", 0.6713, 0.9781, 0.9318], ["O", 0.5838, 0.6337, 0.8507], ["La", 0.8115, 0.894, 0.8603], ["O", 0.1966, 0.8145, 0.8484], ["N", 0.8472, 0.7367, 0.7584], ["O", 0.4824, 0.8216, 0.7552], ["O", 0.6811, 0.8484, 0.6378], ["O", 0.6941, 0.3462, 0.9627], ["O", 0.3426, 0.9755, 0.7398], ["N", 0.2219, 0.6579, 0.7792], ["O", 0.5721, 0.6641, 0.7224], ["O", 0.8154, 0.8499, 0.6924], ["O", 0.7393, 0.1657, 0.7513], ["Ta", 0.6581, 0.15, 0.6609], ["La", 0.1012, 0.4618, 0.674], ["O", 0.3178, 0.682, 0.9625], ["N", 0.2886, 0.465, 0.894], ["Ta", 0.8956, 0.8821, 0.7907], ["N", 0.0242, 0.0713, 0.8148], ["Ta", 0.4453, 0.6417, 0.8832], ["La", 0.4738, 0.2927, 0.793], ["O", 0.7483, 0.5345, 0.9103], ["N", 0.9259, 0.3946, 0.9068], ["Ta", 0.9158, 0.5404, 0.9321], ["O", 0.4536, 0.9251, 0.8092], ["O", 0.3181, 0.6579, 0.6396], ["O", 0.14, 0.9627, 0.7049], ["La", 0.2036, 0.2557, 0.8606], ["Ta", 0.1268, 0.2173, 0.7853], ["Ta", 0.3395, 0.859, 0.7755], ["La", 0.9497, 0.7457, 0.675], ["La", 0.9748, 0.609, 0.7862], ["La", 0.0487, 0.2985, 0.942], ["N", 0.9115, 0.7772, 0.8236], ["N", 0.6992, 0.4139, 0.7604], ["O", 0.9033, 0.4917, 0.8288], ["O", 0.1764, 0.8452, 0.9652], ["O", 0.6528, 0.7386, 0.9039], ["O", 0.9963, 0.0302, 0.7567], ["O", 0.9925, 0.5141, 0.6391], ["Ta", 0.1258, 0.9253, 0.8336], ["O", 0.287, 0.6925, 0.7001], ["N", 0.923, 0.1095, 0.902], ["La", 0.8159, 0.2289, 0.8107], ["O", 0.7232, 0.881, 0.7972], ["N", 0.9934, 0.9929, 0.6425], ["O", 0.3467, 0.1848, 0.6415], ["La", 0.6827, 0.4626, 0.8602], ["O", 0.9649, 0.1594, 0.6892], ["La", 0.1953, 0.1949, 0.6765], ["Ta", 0.1777, 0.0057, 0.7473], ["O", 0.7387, 0.5386, 0.7057], ["N", 0.0934, 0.6954, 0.9158], ["O", 0.0055, 0.4942, 0.9651], ["Ta", 0.7429, 0.3149, 0.7287], ["N", 0.8369, 0.163, 0.9621], ["O", 0.1614, 0.8339, 0.6427], ["O", 0.4672, 0.2975, 0.8786], ["O", 0.0148, 0.0309, 0.9646], ["O", 0.6557, 0.9782, 0.6875], ["Ta", 0.6779, 0.5809, 0.7434], ["O", 0.285, 0.3504, 0.8102], ["N", 0.8543, 0.6676, 0.9604], ["N", 0.2756, 0.2043, 0.7575], ["N", 0.4953, 0.0017, 0.642], ["O", 0.0333, 0.3177, 0.7771], ["O", 0.5217, 0.5291, 0.7735], ["La", 0.0844, 0.9383, 0.9286], ["O", 0.8244, 0.1511, 0.6387], ["O", 0.1566, 0.3294, 0.6393], ["N", 0.1525, 0.894, 0.7843], ["La", 0.4668, 0.0347, 0.8597], ["N", 0.5175, 0.4947, 0.9595], ["Ta", 0.2982, 0.8103, 0.9324], ["La", 0.1066, 0.5632, 0.8667], ["O", 0.0652, 0.9733, 0.8706], ["O", 0.3037, 0.1057, 0.8313], ["La", 0.4979, 0.694, 0.6714], ["La", 0.3343, 0.9161, 0.6843], ["Ta", 0.676, 0.6519, 0.9415], ["O", 0.3035, 0.4345, 0.6959], ["O", 0.6183, 0.2534, 0.828], ["La", 0.507, 0.2495, 0.9289], ["O", 0.6463, 0.1611, 0.8961], ["N", 0.6001, 0.2132, 0.6967], ["O", 0.7216, 0.0508, 0.8517], ["O", 0.7961, 0.6369, 0.6388], ["La", 0.5821, 0.4102, 0.6671], ["Ta", 0.846, 0.9962, 0.6651], ["La", 0.3242, 0.5645, 0.7396], ["O", 0.3205, 0.9884, 0.9143], ["La", 0.7203, 0.942, 0.7347], ["O", 0.3172, 0.1645, 0.963], ["La", 0.4793, 0.6828, 0.8079], ["Ta", 0.8528, 0.2158, 0.8815], ["N", 0.4208, 0.7949, 0.9035], ["O", 0.4833, 0.985, 0.9617], ["N", 0.6826, 0.3135, 0.6389], ["O", 0.492, 0.5208, 0.6378], ["O", 0.3529, 0.6647, 0.849], ["N", 0.9965, 0.3075, 0.8513]]}, "definitions": "The barrier for holes is the channel's valence edge less the insulator's, and that for electrons is the insulator's conduction edge less the channel's. By our own rule, the glass's valence edge passes over one filled level for every 20 anions, which in oxides usually puts it 0.2 to 0.7 eV under the highest, and with nitrogen can put it further. Its conduction edge passes over up to as many empty levels that are spread over fewer than ten atoms.", "run_times": ["r²SCAN and HSE06 on the channel's crystal (8 atoms): 8 s on 16 vCPUs (Intel Xeon).", "melt, quench and vibrations of the glass with PET-MAD, 6 runs (93 atoms): 673 to 1,514 s each on 4 vCPUs (AMD EPYC, Intel Xeon).", "r²SCAN relaxation of the glass in the DFT code, 6 runs (93 atoms): 233 to 948 s each on 16 vCPUs (Intel Xeon).", "levels of the glass in the DFT code, once with HSE06 and twice with dielectric-dependent PBE0, 6 runs (93 atoms): 423 to 927 s each on 16 vCPUs (Intel Xeon).", "melt and quench of the insulator on the channel with PET-MAD, 10 runs (271 atoms): 993 to 2,870 s each on 16 vCPUs (AMD EPYC).", "r²SCAN relaxation of the stack in the DFT code, 10 runs (367 atoms): 257 to 875 s each on 16 vCPUs (Intel Xeon)."]}